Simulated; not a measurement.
{"formula": "HgHfGeO5", "space_group": "C2/c", "property": "relaxed structure and formation energy", "method": {"name": "r²SCAN", "program": "dft", "known_error": "On oxides and halides in our tests, it missed measured formation enthalpies by 0.07 eV per atom and volumes by 1% on average. Its competing phases and elements may have used any of our builds. Put on one zero, their energies agreed within 0.13 meV per atom in nine of ten, but about one magnetic run in fifty ended in another state."}, "notes": ["The values with spin–orbit coupling rest on a further run, with no atom moved. All the others leave it out.", "The hull is built from a list of measured and predicted phases of these elements, in the same method. Most of those were relaxed by a learned potential and then loosely by DFT, which in a few left the potential's cell as it was.", "In our tests the cohesive energies of 22 transition metals missed by 0.4 eV per atom on average, and a compound carries its elements' errors in proportion.", "A label such as O1 counts that element's sites, in the structure's order.", "Our list of phases has no other structure of this formula, so none was compared.", "The gap in r²SCAN is typically 20 to 30% too narrow, by our tests."], "structure": {"cell": {"a": 7.437, "b": 8.835, "c": 7.809, "beta": 117.03}, "sites": [["Hg", "4e", 0, 0.3201, 0.25], ["Hf", "4a", 0, 0, 0], ["Ge", "4e", 0, 0.6674, 0.25], ["O", "4e", 0, 0.0812, 0.25], ["O", "8f", 0.0623, 0.2193, 0.603], ["O", "8f", 0.1886, 0.4646, 0.8852]], "relaxed_in": "r²SCAN", "before_relaxation": {"source": "a calculated one from the Alexandria database", "space_group": "C2/c", "cell": {"a": 7.668, "b": 8.877, "c": 7.942, "beta": 118.06}, "sites": [["Hg", "4e", 0, 0.3164, 0.25], ["Hf", "4a", 0, 0, 0], ["Ge", "4e", 0, 0.6648, 0.25], ["O", "4e", 0, 0.0753, 0.25], ["O", "8f", 0.0451, 0.2211, 0.594], ["O", "8f", 0.1919, 0.469, 0.8737]]}}, "values": {"formation_energy_eV_per_atom": -2.174, "energy_above_hull_meV_per_atom": 48, "cohesive_energy_eV_per_atom": 5.29, "band_gap_eV": 2.42, "gap_is_direct": false, "least_direct_gap_eV": 2.5, "density_g_per_cm3": 7.73, "volume_Å3_per_atom": 14.28, "magnetic_order": "none", "formation_energy_with_spin_orbit_eV_per_atom": -2.169, "band_gap_with_spin_orbit_eV": 2.4, "least_direct_gap_with_spin_orbit_eV": 2.47, "dimensions_of_bonding": 3, "is_polar": false, "nearest_neighbours_Å": {"Ge–O": 1.74, "Hf–O": 2.07, "Hg–O": 2.11}, "neighbours": {"Hg": "5 O (1 at 2.11, 2 at 2.31 and 2 at 2.73 Å) [2 more O at 2.94 Å]", "Hf": "6 O (2 at 2.07, 2 at 2.08 and 2 at 2.09 Å) [HfO₆ octahedron, angles 87 to 93°]", "Ge": "4 O (2 at 1.74 and 2 at 1.76 Å) [GeO₄ tetrahedron, angles 97 to 114°]", "O1": "2 Hf at 2.08 Å and 1 Hg at 2.11 Å", "O2": "1 Ge at 1.74 Å, 1 Hf at 2.07 Å (Ge–O–Hf 136°) and 1 Hg at 2.73 Å", "O3": "1 Ge at 1.76 Å, 1 Hf at 2.09 Å and 1 Hg at 2.31 Å"}, "shortest_distances_of_other_pairs_Å": {"Hg–Ge": 3.07, "Hg–Hf": 3.44, "Hf–Ge": 3.53, "Hf–Hf": 3.9}, "lowest_mixture_of_other_formulas": [{"formula": "HfGeO4", "space_group": "I4_1/a", "share_of_atoms": 0.75, "formation_energy_eV_per_atom": -2.828, "structure_is_from": "the Materials Project"}, {"formula": "HgO", "space_group": "Pnma", "share_of_atoms": 0.25, "formation_energy_eV_per_atom": -0.403, "structure_is_from": "the Materials Project"}], "energy_above_that_mixture_meV_per_atom": 48}, "notes_on_the_results": {"notes": ["DFT reaches this structure both by itself and after a learned potential has taken the relaxation's first steps. No distortion of lower symmetry was looked for, except any that an order of spins or orbitals brings, so the crystal may be unstable against one.", "Through its 5 O, Hg shares edges with 2 Hf and 1 Ge, and corners with 2 Hf and 2 Ge. Through its 6 O, Hf shares edges with 2 Hg, and corners with 2 Hg, 2 Hf (Hf–O–Hf 140°) and 4 Ge. Through its 4 O, Ge shares an edge with 1 Hg, and corners with 2 Hg and 4 Hf.", "The formation energy is relative to solid Hg, hcp Hf, diamond Ge and O₂ molecules.", "No moments survive from a start with parallel spins.", "The band gap is indirect, from the zone-boundary point k = (0.5, 0.5, −0.5) to Γ. The least direct gap lies at Γ. Here k is in the reciprocal axes of the conventional cell."]}, "run_times": {"relaxation_and_ground_state": ["The learned potential PET-MAD, first guess at the structure, which DFT may not use (16 atoms): 11 s on 4 vCPUs (Intel Xeon).", "r²SCAN single point, 3 runs (16 atoms): from 6 s (30 k-points) to 20 s (36 k-points, spin-polarised) on 4 vCPUs, summing to 46 s.", "r²SCAN single point (16 atoms, 175 k-points): 12 s on 16 vCPUs (Intel Xeon).", "r²SCAN relaxation (16 atoms, 45 k-points, 6 steps): 8 s on 16 vCPUs (Intel Xeon).", "r²SCAN relaxation (16 atoms, 30 k-points, 7 steps): 12 s on 4 vCPUs (AMD EPYC).", "r²SCAN single point with band energies (16 atoms, 36 k-points, bands at 79 k-points): 10 s on 16 vCPUs (Intel Xeon).", "r²SCAN single point with band energies (16 atoms, 36 k-points, bands at 13 k-points): 9 s on 4 vCPUs (AMD EPYC).", "r²SCAN+SOC single point with band energies (16 atoms, 30 k-points, bands at 12 k-points): 9 s on 16 vCPUs (AMD EPYC).", "Together these used 16 vCPU-minutes."]}}